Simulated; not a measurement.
{"material": "amorphous Si₁₁Se₈₉", "family": "infrared chalcogenide glasses", "design": {"base": "Se", "second": "Si", "second_percent": 11, "third": null, "third_percent": 0, "fourth": null, "fourth_percent": 0}, "nominal_atomic_percent": {"Se": 89.0, "Si": 11.0}, "method": "One cell of this glass, which learned potentials quenched from the melt and DFT then relaxed. One cell's values scatter about the glass's. The melts were cooled under a load, which was chosen to bring six trial glasses near their measured densities. So fast a quench leaves more disorder than a real glass has, and the composition may really crystallise or unmix. VASP then calculated the cells in r²SCAN+rVV10 at one k-point, without spin. A cell counts as relaxed if no force is over 0.15 eV/Å. A learned potential proposes how the ions follow a strain or a field, and directions in which it slides are pinned. That can leave one cell's modulus a fifth too high. The moduli are Voigt's averages, an upper bound. Neighbours are counted within 0.4 Å of the sum of their covalent radii but not across four-membered rings, and their means are over the atoms. The mean bond length averages each kind of bond's median. The formation energy is from the elements' crystals and molecules, whose runs had their own cutoff and k-meshes, with no correction. The electrons' responses are plain r²SCAN's. The spectrum is of independent electrons on a finer mesh, with the empty bands raised by HSE06's shift. Tauc's line is fitted where α is 100,000 to 400,000 per cm. The index is at 1550 nm, from that spectrum alone. The index leaves out the defects' absorption, below the Tauc gap or under 0.25 eV in r²SCAN. A nearly gapless cell's index can be a fifth from the others'.", "check_against_measurements": {"summary": "Against measurements on chalcogenide films and glasses, this method's mean error, and its root-mean-square error in a change, were: density 3% low and 4% (32 cases, and 1 with no value); Young's modulus 14% low and 20% (32 cases); index 7% high and 11% (18 cases); dielectric constant κ 4% high and 24% (8 cases, and 2 with no value); Tauc gap 22% low and 29% (27 cases). Over amorphous materials of all sorts, they were 1% high and 2% for 50 bond lengths, and 1% high and 13% for 53 coordination numbers. Between like materials the Tauc gap did no better than predicting no change. There were too few cases to judge dielectric constant κ. No formation energy or thermal conductivity was compared.", "properties": {"density": {"bar": "met", "least_change_taken_as_resolved": "10%"}, "Young's modulus": {"bar": "missed, with an error in a change of 20%, against a bar of 13% and 44% for predicting no change", "least_change_taken_as_resolved": "22%"}, "refractive index": {"bar": "missed, with an error in a change of 11%, against a bar of 3.5% and 22% for predicting no change", "least_change_taken_as_resolved": "13%"}, "mean bond length": {"bar": "missed, with an error in a change of 2.7% among films, against a bar of 2% and 22% for predicting no change", "least_change_taken_as_resolved": "4%"}, "mean coordination number": {"bar": "missed, with an error in a change of 13% (15% among films), against a bar of 10% and 69% for predicting no change", "least_change_taken_as_resolved": "17%"}}, "failed": {"Tauc gap, between like materials": "an error in a change of 29%, against a bar of 9% and 24% for predicting no change"}}, "atoms_in_the_cell": {"Se": 89, "Si": 11}, "density_g_per_cm3": 3.953, "youngs_modulus_gpa": 12.829, "mean_coordination": 2.22, "mean_bond_length_angstrom": 2.332, "formation_energy_ev_per_atom": -0.074, "static_dielectric_constant": 7.812, "refractive_index": 2.504, "tauc_gap_ev": 1.41, "bulk_modulus_gpa": 9.956, "shear_modulus_gpa": 4.991, "electronic_dielectric_constant": 6.314, "hse06_gap_between_levels_at_gamma_ev": 1.388, "failures": [], "structure_from_the_learned_potential": {"cubic_cell_side_angstrom": 14.491, "positions_angstrom": {"Se": [[6.316, 7.118, 10.566], [13.231, 13.547, 0.742], [11.206, 4.057, 1.406], [12.41, 11.195, 3.467], [10.22, 8.415, 4.476], [11.117, 1.835, 7.516], [12.856, 0.354, 7.658], [1.75, 11.114, 8.249], [12.071, 3.083, 11.49], [10.543, 12.102, 10.498], [0.229, 3.109, 5.968], [9.456, 6.338, 5.196], [5.408, 7.899, 3.764], [12.664, 9.427, 8.663], [3.912, 8.548, 2.032], [12.882, 10.775, 6.76], [9.062, 1.438, 1.0], [0.843, 4.935, 7.39], [2.197, 4.489, 10.919], [5.5, 10.608, 9.024], [4.318, 13.664, 6.817], [8.19, 8.798, 7.467], [9.445, 7.603, 9.071], [4.041, 10.614, 5.199], [12.222, 11.449, 1.189], [9.879, 8.44, 2.173], [9.855, 3.699, 10.854], [7.268, 0.788, 6.43], [10.041, 9.493, 13.447], [7.937, 8.604, 12.118], [6.564, 8.778, 13.975], [6.536, 6.165, 2.685], [1.721, 0.625, 8.246], [11.613, 9.357, 11.752], [12.392, 13.282, 11.447], [14.226, 2.675, 2.625], [5.654, 13.554, 3.433], [13.537, 8.206, 12.523], [2.152, 11.91, 2.045], [7.581, 11.668, 6.013], [4.451, 4.327, 10.214], [8.116, 3.881, 7.768], [9.156, 12.248, 12.349], [6.119, 4.764, 13.762], [0.717, 0.492, 12.314], [13.028, 6.003, 12.905], [5.632, 1.605, 1.1], [7.821, 3.112, 3.766], [4.368, 7.113, 7.845], [3.379, 12.98, 10.944], [14.135, 12.454, 9.987], [3.01, 9.057, 10.95], [11.164, 12.382, 6.49], [4.2, 2.956, 2.34], [2.882, 6.052, 14.217], [0.979, 7.149, 0.688], [12.002, 7.679, 1.421], [5.071, 4.104, 5.698], [8.534, 0.07, 12.225], [2.15, 4.073, 13.233], [14.364, 1.633, 9.056], [2.004, 0.248, 14.3], [12.236, 5.729, 2.66], [5.286, 10.738, 13.768], [1.948, 13.709, 3.581], [9.341, 5.628, 12.026], [2.309, 5.595, 3.921], [8.43, 4.966, 14.1], [13.098, 2.831, 0.611], [0.838, 12.685, 5.358], [6.747, 12.4, 0.109], [13.366, 4.877, 10.811], [0.983, 11.268, 13.254], [0.717, 9.053, 3.765], [10.205, 11.733, 4.428], [10.25, 1.025, 13.523], [13.966, 7.578, 5.154], [5.673, 2.515, 13.415], [6.421, 1.257, 10.116], [4.564, 2.256, 9.083], [2.064, 1.787, 6.055], [7.391, 7.038, 6.174], [9.825, 14.395, 2.606], [2.388, 8.121, 6.98], [11.046, 1.222, 4.16], [13.313, 0.842, 3.846], [7.139, 12.013, 2.368], [9.818, 0.868, 9.283], [11.552, 7.468, 8.038]], "Si": [[5.594, 12.31, 5.367], [7.063, 2.997, 5.925], [2.008, 7.497, 2.677], [1.202, 12.845, 11.617], [3.435, 10.993, 9.823], [2.77, 12.041, 6.421], [4.835, 8.48, 9.64], [7.888, 1.69, 8.424], [5.792, 4.163, 3.532], [1.366, 6.473, 5.825], [0.876, 12.839, 0.414]]}}, "structure_relaxed_by_dft": {"cubic_cell_side_angstrom": 14.552, "positions_angstrom": {"Se": [[6.147, 7.065, 10.599], [13.769, 13.847, 0.954], [11.141, 4.042, 1.614], [12.252, 11.077, 3.098], [10.158, 8.571, 4.012], [11.438, 1.842, 7.639], [13.135, 0.308, 7.923], [1.746, 11.245, 8.178], [12.026, 3.235, 11.815], [11.038, 11.752, 10.766], [0.05, 3.135, 6.076], [9.548, 6.568, 5.025], [5.307, 7.901, 3.831], [12.808, 9.679, 8.638], [3.858, 8.521, 2.075], [13.036, 10.967, 6.668], [9.236, 1.408, 0.882], [0.586, 5.067, 7.375], [2.017, 4.347, 10.857], [5.458, 10.49, 8.878], [4.419, 13.702, 6.796], [8.401, 8.902, 7.562], [9.698, 7.71, 9.168], [4.013, 10.698, 5.114], [12.387, 11.943, 0.934], [10.104, 7.922, 1.691], [9.751, 3.486, 11.157], [7.332, 0.848, 6.633], [10.002, 9.851, 0.114], [7.222, 8.721, 11.901], [6.083, 8.727, 13.946], [6.501, 6.165, 2.804], [1.954, 0.866, 8.279], [10.375, 8.613, 12.738], [12.671, 13.237, 11.707], [14.069, 2.519, 2.809], [5.826, 13.64, 3.476], [12.689, 8.599, 12.128], [2.503, 12.065, 2.113], [7.609, 11.529, 5.975], [4.052, 4.157, 9.704], [8.467, 3.96, 7.7], [9.376, 11.95, 12.384], [5.901, 4.682, 13.64], [1.097, 0.576, 12.373], [13.564, 6.471, 12.553], [5.851, 1.688, 1.257], [7.852, 3.099, 3.801], [4.262, 7.074, 7.731], [3.57, 12.954, 10.884], [14.365, 12.535, 10.116], [2.895, 9.069, 10.843], [11.377, 12.598, 6.36], [4.253, 2.887, 2.506], [2.894, 6.189, 14.125], [0.997, 7.36, 0.532], [12.449, 7.462, 1.327], [5.198, 4.12, 5.875], [8.903, 14.274, 12.312], [2.228, 4.157, 13.222], [0.055, 1.691, 9.234], [2.446, 0.259, 14.314], [12.385, 5.652, 2.779], [4.901, 10.751, 13.947], [2.125, 13.895, 3.569], [9.109, 5.537, 12.035], [2.103, 5.615, 3.895], [8.135, 5.151, 14.145], [12.927, 2.702, 0.783], [0.907, 12.898, 5.297], [6.517, 12.369, 0.002], [13.134, 4.991, 10.752], [1.188, 11.405, 13.356], [0.68, 9.153, 3.695], [10.293, 11.791, 4.423], [10.584, 0.667, 13.643], [13.918, 7.778, 5.122], [5.645, 2.366, 13.58], [6.841, 1.729, 10.4], [4.632, 1.88, 9.471], [2.008, 1.985, 6.048], [7.579, 7.191, 6.172], [9.754, 14.476, 2.642], [2.268, 8.144, 6.99], [10.847, 1.168, 4.315], [13.125, 0.725, 4.04], [7.178, 12.123, 2.221], [10.042, 0.859, 9.324], [11.817, 7.617, 8.162]], "Si": [[5.666, 12.299, 5.345], [7.22, 3.037, 6.0], [1.896, 7.526, 2.632], [1.43, 12.96, 11.689], [3.426, 11.005, 9.728], [2.805, 12.166, 6.359], [4.671, 8.44, 9.533], [8.134, 1.833, 8.522], [5.808, 4.144, 3.677], [1.184, 6.553, 5.789], [1.256, 12.98, 0.452]]}}, "run_times": ["melt and quench on a learned NEP in LAMMPS, and an anneal on PET-MAD-S 1.6, 6 runs (100 atoms): 1,051 to 1,224 s each on 4 vCPUs (AMD EPYC).", "r²SCAN+rVV10 relaxation in VASP, 6 runs (100 atoms): 1,318 to 1,938 s each on 16 vCPUs (AMD EPYC).", "r²SCAN response to a field in VASP, 4 runs (100 atoms): 1,537 to 2,838 s each on 16 vCPUs (AMD EPYC).", "r²SCAN+rVV10 force constants in VASP, 4 runs (100 atoms): 404 to 847 s each on 16 vCPUs (AMD EPYC, Intel Xeon).", "r²SCAN+rVV10 elastic constants in VASP, 6 runs (100 atoms): 848 to 1,356 s each on 16 vCPUs (AMD EPYC, Intel Xeon).", "HSE06 levels in VASP, 4 runs (100 atoms): 176 to 279 s each on 16 vCPUs (AMD EPYC).", "r²SCAN optical spectrum in VASP, 4 runs (100 atoms): 420 to 645 s each on 16 vCPUs (AMD EPYC, Intel Xeon)."]}